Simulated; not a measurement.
{"property": "core-level binding energies and their shifts (XPS)", "surface": "α-cristobalite SiO₂(101) with 4.9 single silanols per nm²", "species": "What this step leaves on the surface.", "step": "Co-reactant's ligand exchange, on α-cristobalite SiO₂(101) with 4.9 single silanols per nm²: first SiHCl₃ binds at O–H and loses Cl as HCl; and in this step NH₃ replaces the grafted group's Cl with NH₂, releasing HCl", "equation": "O–SiHCl₂* + NH₃ → O–SiHCl(NH₂)* + HCl", "notation": "A star marks what is bound to the surface. The atoms before a grafted atom count the surface's hydrogens that its ligands have taken, and it may be bonded to more.", "molecules": ["SiHCl₃, trichlorosilane (TCS)", "NH₃, ammonia", "HCl, hydrogen chloride"], "structure_from": "r²SCAN+rVV10 in our DFT code relaxed it, after a search with a learned potential. In that functional the step's energy is +0.04 eV, where a negative one is downhill. That doesn't show that the step occurs, and the product may have lower forms.", "series": ["Core levels after a step on several surfaces: first SiHCl₃ binds at X–H and loses Cl as HCl; and in this step NH₃ replaces the grafted group's Cl with NH₂, releasing HCl, changing the surface", "Core levels after a step on α-cristobalite SiO₂(101) with 4.9 single silanols per nm²: first SiHL₃ binds at O–H and loses L as HL; and in this step NH₃ replaces the grafted group's L with NH₂, releasing HL, changing the ligand L", "Core levels after a step on α-cristobalite SiO₂(101) with 4.9 single silanols per nm²: first a precursor of Si binds at O–H and loses Cl as HCl; and in this step NH₃ replaces the grafted group's Cl with NH₂, releasing HCl, changing the rest of the precursor", "Core levels after a step on α-cristobalite SiO₂(101) with 4.9 single silanols per nm²: first SiHCl₃ binds at O–H and loses Cl as HCl; and in this step NH₃ replaces the grafted group's L with NH₂, releasing HL, changing which ligand L reacts", "Core levels after a step on α-cristobalite SiO₂(101) with 4.9 single silanols per nm²: first SiHCl₃ binds at O–H and loses Cl as HCl; and in this step HY replaces the grafted group's Cl with Y, releasing HCl, changing the molecule HY"], "slab": "The slab was cut from the bulk crystal, with two sheets of tetrahedra. Its lowest layers are held at the bulk's places, and their cut bonds are capped with H. Its top was annealed with the learned potential PET-MAD-S 1.6, and r²SCAN+rVV10 then chose among several forms. Here its cell has 64 O, 33 Si, 18 H, Cl and N in all, on 1.63 nm², which makes 0.61 of the added species per nm².", "definition": "A binding energy is the energy that takes one electron out of that atom's core shell, with the other electrons relaxed and the nuclei held, as in the main line of an X-ray photoelectron spectrum (XPS). It counts from the clean face's vacuum level, with the substrate's own lines held where they are on the clean face, as spectra are aligned in practice. A measured spectrum counts from the sample's Fermi level, and so lies several eV lower, so it's the distances between the lines here, the substrate's included, that compare with one. A shift is this line less the other, so that a positive one is a higher binding energy. Its initial-state part is the change in the depth of the shell's Kohn–Sham level without a hole, and its final-state part is the rest, which is negative where the hole is better screened. Satellites, multiplets and vibrations are left out.", "method": "Plane-wave PAW DFT in VASP 6.6.1, in r²SCAN, HSE06 and PBEsol, all on that one structure, with a cutoff of 450 eV, real-space projectors, Gaussian smearing of 0.05 eV, the Γ point, and the Coulomb kernel cut off across the vacuum. The PAW files are O, Si_GW, H, Cl_GW and N_GW. Each energy is the difference of two self-consistent total energies, with and without the hole (ΔSCF). The hole is spherical and has no spin, and the rest of the core is frozen. The runs have no spin. The electron leaves the slab. Our own classical correction turns the thin slab, with a hole in every cell, into a thick solid with one hole. It treats the hole as a charge in a layered dielectric (after Komsa and Pasquarello, Phys. Rev. Lett. 110, 095505, 2013), whose permittivity is the slab's own answer to a field in r²SCAN. With a hole the bands' fillings are held, with few or no empty bands, so VASP's warnings of too few bands and of their order are expected. The energy is minimised until a step gains under 3 meV, or for at most 16 steps (twice, if those still gain over 30), in PBEsol from the ground state's orbitals, and then in each other functional from the last one's. That aims at the state which grows out of the ground state, though where the hole pulls an empty level down, electrons can drift into it. Charges are Bader's, from critic2, and count the hole's own. They're only a rough guide to a shift, since a hole makes its atom's basin swell, and the border between two atoms of one element moves easily. So a species' gain of Bader electrons overstates what the hole draws from the slab, most of all where its atom is bonded to the surface. A bond here is a distance within about 0.4 Å of the sum of two covalent radii. For H that is 0.3 Å, so a line's fragment may be named without an H that bridges to the surface.", "scale": "The calculation gives only differences, so each functional is made to match one measured line of each element, which no shift depends on: Si 2p3/2 at 107.1 eV in SiH4 gas (our estimate from the 107.3 eV that Ozaki et al., 2016 give for Si 2p, which we take for the doublet's centre); Cl 2p3/2 at 207.39 eV in HCl gas (as given by Beach, 1985); N 1s at 405.52 eV in NH3 gas (as given by Jana and Herbert, 2023); O 1s at 539.9 eV in H2O gas (as given by Ozaki et al., 2016).", "known_errors": "Our lab check was on OH, water and small molecules on oxides, half of them on TiO₂. r²SCAN missed 14 measured shifts between two lines of one element in one sample by 0.30 eV on average, or 11% of their mean size (HSE06 by 0.31 eV and PBEsol by 0.29 eV), and by 1.1 at most, and had the right sign in 14 of the 14 of 0.2 eV or more. It missed 4 distances between lines of unlike elements by 0.34 eV on average, or 0.16% (HSE06 by 0.26 eV and PBEsol by 0.53 eV), and by 0.5 at most. That met our own marks. It had no case like this one, with such a species on this sort of substrate, so these values' errors may be larger. On the molecules by which we chose the PAW files, r²SCAN's shifts differed on average from those of all-electron PySCF, whose whole core relaxes, by 0.18 eV for Si (7%; 6 molecules; 0.11 eV in the final-state part alone), 0.09 eV for Cl (3%; 7 molecules; 0.03 eV in the final-state part alone), 0.04 eV for N (1%; 8 molecules; 0.02 eV in the final-state part alone) and 0.03 eV for O (2%; 8 molecules; 0.05 eV in the final-state part alone). In tests on a few insulators and semiconductors, a line moved by 0.03 eV on average and 0.16 at most with the holes twice as far apart, at the same coverage (21 holes, in PBEsol); by 0.03 eV on average and 0.10 at most with a thicker slab (9 holes, in PBEsol); by 0.01 eV on average and 0.08 at most with a finer k-mesh (15 holes, in PBEsol); by 0.03 eV on average and 0.13 at most with a cutoff of 600 eV and exact projectors (9 holes, in r²SCAN). Between our thin slabs of one compound, the distance of the substrate's own lines from each other varies by up to about 0.4 eV (0.7 in SrTiO₃). No shift of a surface species from a free molecule was checked against measurements, and such a one also has the error of the face's vacuum level. The lines are for this coverage, and include the field of the species in the other cells. In three PBEsol tests outside metals, a quarter of the coverage moved a line by 0.14 to 0.37 eV, or 14 to 27% of the species' change to the vacuum level. A line also depends on its structure: bonds 0.02 Å shorter moved one molecule's Hf 4f by 0.22 eV.", "substrate": {"about": "Its own lines are of a hole on one atom near the clean slab's middle, which is only 4 Å under its outermost atoms, moved by their initial-state shifts to the mean of that element's atoms there.", "binding_energy_eV": {"Si 2p3/2": {"r²SCAN": 108.64, "HSE06": 108.69, "PBEsol": 108.4}, "O 1s": {"r²SCAN": 537.97, "HSE06": 537.95, "PBEsol": 537.94}}, "electronic_permittivity_in_the_slab's_middle_in_r²SCAN": 2.2, "change_of_the_vacuum_level_from_the_clean_face's_in_r²SCAN_eV": -0.32}, "lines": [{"line": "Si 2p3/2", "atom": "Si1", "which_is": "Si in ClH3NSi, bonded to H, N and Cl, and to O of the surface", "atoms_like_it_with_itself": 1, "bond_lengths_ang": {"H": [1.47], "N": [1.72], "Cl": [2.06], "surface O": [1.61]}, "height_over_the_clean_face's_outermost_heavy_atom_ang": 1.5, "binding_energy_eV": {"r²SCAN": 108.45, "HSE06": 108.5, "PBEsol": 108.29}, "shifts": [{"from": "the substrate's own line", "eV": {"r²SCAN": -0.19, "HSE06": -0.19, "PBEsol": -0.11}, "initial-state_part_in_r²SCAN_eV": -0.13, "final-state_part_in_r²SCAN_eV": -0.06}, {"from": "free SiHCl3's Si bonded to H and 3 Cl", "eV": {"r²SCAN": -1.09, "HSE06": -1.1, "PBEsol": -1.09}, "initial-state_part_in_r²SCAN_eV": -0.74, "final-state_part_in_r²SCAN_eV": -0.35}], "in_r²SCAN": {"bader_charge_without_and_with_the_hole_e": [2.97, 2.71], "species'_gain_of_bader_electrons_with_the_hole": 0.23, "correction_for_the_hole's_images_already_included_eV": 2.22}}, {"line": "Cl 2p3/2", "atom": "Cl2", "which_is": "Cl in ClH3NSi, bonded to Si", "atoms_like_it_with_itself": 1, "bond_lengths_ang": {"Si": [2.06]}, "height_over_the_clean_face's_outermost_heavy_atom_ang": 2.1, "binding_energy_eV": {"r²SCAN": 206.0, "HSE06": 206.0, "PBEsol": 205.97}, "shifts": [{"from": "free SiHCl3's Cl bonded to Si", "eV": {"r²SCAN": -0.6, "HSE06": -0.6, "PBEsol": -0.62}, "initial-state_part_in_r²SCAN_eV": -0.01, "final-state_part_in_r²SCAN_eV": -0.59}], "in_r²SCAN": {"bader_charge_without_and_with_the_hole_e": [-0.77, 0.04], "species'_gain_of_bader_electrons_with_the_hole": 0.1, "correction_for_the_hole's_images_already_included_eV": 2.26}}, {"line": "N 1s", "atom": "N3", "which_is": "N in ClH3NSi, bonded to 2 H and Si", "atoms_like_it_with_itself": 1, "bond_lengths_ang": {"H": [1.01, 1.02], "Si": [1.72]}, "hydrogen_bonds": ["accepted from O, 1.83 Å from the H", "donated to O, 2.20 Å from the H"], "height_over_the_clean_face's_outermost_heavy_atom_ang": 1.4, "binding_energy_eV": {"r²SCAN": 404.98, "HSE06": 405.0, "PBEsol": 404.99}, "shifts": [{"from": "free NH3's N bonded to 3 H", "eV": {"r²SCAN": -0.54, "HSE06": -0.52, "PBEsol": -0.53}, "initial-state_part_in_r²SCAN_eV": 1.23, "final-state_part_in_r²SCAN_eV": -1.77}], "in_r²SCAN": {"bader_charge_without_and_with_the_hole_e": [-1.63, -1.38], "species'_gain_of_bader_electrons_with_the_hole": 0.13, "correction_for_the_hole's_images_already_included_eV": 2.2}}, {"line": "O 1s", "atom": "O4", "which_is": "surface O bonded to Si, and to Si of the species", "atoms_like_it_with_itself": 1, "bond_lengths_ang": {"Si": [1.61], "species Si": [1.61]}, "height_over_the_clean_face's_outermost_heavy_atom_ang": 0.1, "binding_energy_eV": {"r²SCAN": 538.25, "HSE06": 538.21, "PBEsol": 538.25}, "shifts": [{"from": "the substrate's own line", "eV": {"r²SCAN": 0.28, "HSE06": 0.26, "PBEsol": 0.31}, "initial-state_part_in_r²SCAN_eV": 0.2, "final-state_part_in_r²SCAN_eV": 0.08}], "in_r²SCAN": {"bader_charge_without_and_with_the_hole_e": [-1.62, -0.9], "correction_for_the_hole's_images_already_included_eV": 2.1}}], "agreement_of_the_functionals": {"shifts_whose_sign_they_agree_on": 5, "shifts_whose_sign_they_disagree_on": 0, "their_mean_span": "0.04 eV, or 7% of the shifts' mean size"}, "clean_face's_top_atoms'_binding_energies_in_r²SCAN_eV": ["O bonded to H and Si, 0.3 Å deep: 538.52", "Si bonded to 4 O, 1.4 Å deep: 108.74", "O bonded to 2 Si, 1.3 Å deep: 538.13", "Si bonded to 4 O, 1.8 Å deep: 108.64", "O bonded to 2 Si, 1.9 Å deep: 538.04", "Si bonded to 4 O, 2.3 Å deep: 108.73", "O bonded to 2 Si, 2.9 Å deep: 537.98", "Si bonded to 4 O, 2.9 Å deep: 108.63"], "structure": {"about": "In Å, with z along the outward normal. The atoms with lines are numbered, and the rest of the species and the slab's nearest atoms follow.", "cell_ang": [[12.857, 0.0, 0.0], [-2.052, 12.692, 0.0], [0.0, 0.0, 21.0]], "atoms": ["Si1 0.00 0.00 0.00", "Cl2 -1.11 1.63 0.60", "N3 -1.09 -1.32 -0.15", "O4 0.65 0.24 -1.45", "H 1.07 -0.15 0.99", "H -0.70 -2.11 -0.66", "H -1.56 -1.64 0.68", "Si 0.77 0.93 -2.90", "H -2.40 -0.59 -1.19", "O 0.76 -3.33 -1.77", "O 2.00 1.96 -2.84", "O 0.97 -0.22 -4.02", "O -0.61 1.71 -3.24", "H -2.85 2.60 -1.17", "H 1.66 -3.21 -1.45", "O -3.01 -0.14 -1.82", "O -2.27 -2.16 -3.37", "Si 0.61 -3.94 -3.28", "O 3.13 -1.44 -3.27", "O -3.37 3.36 -1.47"]}, "run_times": ["the ground state of a slab in VASP, in PBEsol and then r²SCAN and then HSE06, with its answer to a field (117 atoms): 1,138 s on 16 vCPUs (AMD EPYC).", "a core hole of a slab in VASP, in PBEsol and then r²SCAN and then HSE06, 4 runs (117 atoms): 611 to 1,108 s each on 16 vCPUs (AMD EPYC)."]}